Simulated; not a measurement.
{"formula": "Sm2ReO5", "space_group": "P4/n", "property": "lattice thermal conductivity", "of": {"temperature_K": 300}, "method": {"name": "the phonons' Boltzmann equation with three-phonon, four-phonon and isotope scattering, and wave-like tunnelling between branches, on forces from r²SCAN", "program": "Our DFT code, phono3py 4.13 and FourPhonon 1.3, with our own scripts for the force constants", "known_error": "In our test of r²SCAN near 300 K on 44 crystals that are bonded in three dimensions, it lay typically 13% above single crystals' measured values and 50% above polycrystals', and one in ten was off by a factor of 2."}, "notes": ["The crystal is taken as perfectly ordered, and any mixing of its elements on one kind of site, as in a solid solution, would usually lower the conductivity, and greatly if their masses differ widely.", "The conductivity is a mean over directions, for the perfect lattice as it is at 0 K, whether or not that survives to this temperature.", "The force constants were fitted to the forces in 46 randomly displaced supercells, with Born charges found by perturbation theory in our DFT code with r²SCAN.", "The strongest bonds set the cubic forces' share, which says little of a loosely held atom.", "The carriers' medians are weighted by the heat that each mode carries, and that of the free path needn't be the product of the other two. These medians follow whichever modes still carry the heat, so more scattering can raise them.", "Branches are counted from the lowest at each wavevector.", "The phonons' mesh has 175 wavevectors, and a listed mode's share of the heat is that of all its equivalent wavevectors together. The modes nearest Γ also stand for the longer waves that the mesh misses, so their shares, and those of the lowest frequencies, depend on the mesh.", "Tunnelling between branches is in the conductivity, and is left out of the shares of the heat and of the medians.", "The 4f levels of Sm, which scatter phonons and hold heat in a real crystal, are left out.", "An element's sites are numbered in the order in which the structure lists them.", "Wavevectors q are in the reciprocal axes of the conventional cell.", "Our tests of these vibrations against measurement had no crystal with a partly filled 4f shell in the core.", "The values leave out spin–orbit coupling.", "The remaining notes are on the crystal's structure and ground state.", "Sm is calculated as trivalent, with its 4f electrons held in the core, so their moment and levels are left out. Its PAW file is pslibrary's, regenerated with an added f projector that was set by agreement with VASP.", "Sm's empty 4f level may really lie below the conduction band, and narrow the gap.", "The gap in r²SCAN is typically 20 to 30% too narrow, by our tests.", "With spin–orbit coupling a gap in r²SCAN is usually too narrow, so it needn't be nearer the real one than the gap without.", "The ground state's values with spin–orbit coupling are our DFT code's without it, plus the changes that VASP finds in r²SCAN, since our DFT code can't add it with our PAW files that hold 4f electrons in the core."], "caution": "The crystal's structure or ground state is in some doubt; see the notes after the results.", "structure": {"origin_choice": 2, "cell": {"a": 8.633, "c": 5.76}, "sites": [["Sm", "8g", 0.0996, 0.6078, 0.2495], ["Re", "2c", 0.25, 0.25, 0.1537], ["Re", "2c", 0.25, 0.25, 0.5411], ["O", "2a", 0.25, 0.75, 0], ["O", "2b", 0.25, 0.75, 0.5], ["O", "8g", 0.0504, 0.3411, 0.1005], ["O", "8g", 0.0507, 0.1605, 0.6029]], "relaxed_in": "r²SCAN", "starting_structure": "a calculated one from the Materials Project"}, "values": {"conductivity_W_per_m_K": 4.0, "conductivity_by_axis_W_per_m_K": {"a": 3.8, "b": 3.8, "c": 4.5}, "isotopically_pure_conductivity_W_per_m_K": 4.1, "conductivity_in_100_nm_grains_W_per_m_K": 2.7, "conductivity_by_axis_within_one_100_nm_grain_W_per_m_K": {"a": 2.7, "b": 2.7, "c": 2.9}, "frequency_below_which_heat_is_carried_in_100_nm_grains_cm-1": {"50%": 58, "90%": 348}, "percent_of_heat_by_the_lowest_three_branches_in_100_nm_grains": 59, "lattice_thermal_diffusivity_mm2_per_s": 1.6, "isochoric_heat_capacity_MJ_per_m3_K": 2.46, "heat_carriers": {"median_free_path_nm": 40, "median_speed_km_per_s": 2.5, "median_lifetime_ps": 15, "percent_of_heat_capacity_that_carries_half_the_heat": 0.6}, "frequency_below_which_heat_is_carried_cm-1": {"50%": 48, "90%": 155}, "percent_of_heat_by_frequency_cm-1": {"0 to 50": 54, "50 to 100": 30, "100 to 150": 6, "150 to 200": 2, "200 to 250": 1, "250 to 300": 1, "300 to 350": 1, "350 to 400": 2, "over 400": 5}, "percent_of_heat_by_branch": {"1": 24, "2": 28, "3": 21, "4": 5, "5": 3, "6": 1, "7 to 96": 19}, "modes_that_carry_the_most_heat": [{"branch": 3, "at": "q = (0, 0, 1/7)", "equivalent_wavevectors": 2, "frequency_cm-1": 39, "speed_km_per_s": 4.5, "lifetime_ps": 53, "percent_of_heat": 6.3}, {"branch": 3, "at": "q = (1/5, 0, 0)", "equivalent_wavevectors": 4, "frequency_cm-1": 42, "speed_km_per_s": 5.1, "lifetime_ps": 22, "percent_of_heat": 6.2}, {"branch": 2, "at": "q = (1/5, 0, 1/7)", "equivalent_wavevectors": 8, "frequency_cm-1": 31, "speed_km_per_s": 2.6, "lifetime_ps": 38, "percent_of_heat": 5.2}, {"branch": 1, "at": "q = (1/5, 0, 1/7)", "equivalent_wavevectors": 8, "frequency_cm-1": 31, "speed_km_per_s": 2.6, "lifetime_ps": 33, "percent_of_heat": 4.5}, {"branch": 1, "at": "q = (1/5, 0, 0)", "equivalent_wavevectors": 4, "frequency_cm-1": 21, "speed_km_per_s": 2.6, "lifetime_ps": 55, "percent_of_heat": 4.2}, {"branch": 2, "at": "q = (1/5, 0, 0)", "equivalent_wavevectors": 4, "frequency_cm-1": 22, "speed_km_per_s": 2.8, "lifetime_ps": 48, "percent_of_heat": 4.1}, {"branch": 2, "at": "q = (1/5, 1/5, 1/7)", "equivalent_wavevectors": 8, "frequency_cm-1": 37, "speed_km_per_s": 2.5, "lifetime_ps": 33, "percent_of_heat": 3.6}, {"branch": 3, "at": "q = (1/5, 0, 1/7)", "equivalent_wavevectors": 8, "frequency_cm-1": 55, "speed_km_per_s": 4.4, "lifetime_ps": 9.0, "percent_of_heat": 3.4}], "heat_capacity_weighted_anharmonic_linewidth_percent_of_frequency": 2.2, "cubic_forces_at_classical_thermal_displacements_percent_of_harmonic": 15, "four_phonon_percent_of_heat_carrying_phonons_scattering": 5, "tunnelling_percent_of_conductivity": 10}, "ground_state": {"method": "r²SCAN", "program": "our DFT code", "energy_above_hull_meV_per_atom": 0, "magnetic_order_without_4f_moments": "none"}, "notes_on_the_results": {"notes": ["The conductivity would be 5% higher without four-phonon scattering, and unchanged in the relaxation-time approximation.", "Our own correction for the longest sound waves, which phono3py's mesh samples poorly, gives 17% of the conductivity.", "The grains' walls are taken to scatter every phonon. The conductivity in grains includes 0.41 W/(m K) of tunnelling, which was calculated again with the walls' scattering added to the modes' widths. The values by axis within one grain include tunnelling.", "Tunnelling isn't calculated again for the mean values without four-phonon scattering and with one isotope of each element, but is held at 0.41 W/(m K).", "By the fitted force constants, the lowest optical mode at Γ is 67 cm⁻¹, moving the atoms mostly perpendicular to c, with 52% of its kinetic energy on Sm and 41% on Re (25% on Re2 and 16% on Re1); and the lowest mode of the waves that double the cell, at X, is 48 cm⁻¹, moving the atoms mostly perpendicular to c, with 53% of its kinetic energy on Sm, 36% on Re (20% on Re2 and 16% on Re1) and 11% on O. A mode can be low because its atoms are heavy, so these shares needn't show which atom is held most loosely.", "A separate calculation of its harmonic spectrum, by frozen waves, found no imaginary mode at its own wavevectors.", "The remaining notes are on the crystal's structure and ground state.", "The ground state's band edges weren't searched for again with spin–orbit coupling, so its gap with that may be too wide."]}, "run_times": {"this_property": ["Drawing of randomly displaced supercells: 3 s on 4 vCPUs (AMD EPYC).", "Our DFT code, r²SCAN single point, 50 runs: from 12 s (128 atoms, 3 k-points) to 1.7 min (160 atoms, 9 k-points) on 16 vCPUs, summing to 37 min.", "Our DFT code, r²SCAN DFPT permittivity and Born charges with their ground state (32 atoms, 54 k-points, 96-point k-mesh for the field's response in a reduced basis): 7.2 min on 16 vCPUs (Intel Xeon).", "phono3py and FourPhonon, phonon Boltzmann transport with three-phonon scattering and randomly sampled four-phonon processes, after a fit of force constants to given forces (32 atoms, 175 three-phonon q-points): 5.5 min on 16 vCPUs (AMD EPYC).", "Together these used 13 vCPU-hours."]}}